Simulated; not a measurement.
{"formula": "BiSn2Te4", "space_group": "Fdd2", "property": "relaxed structure and formation energy", "method": {"name": "r²SCAN+rVV10", "program": "dft"}, "notes": ["A learned potential took the relaxation's first steps, and DFT finished it. No distortion of lower symmetry was looked for, except any that an order of spins or orbitals brings, so the crystal may be unstable against one.", "The values with spin–orbit coupling rest on a further run, with no atom moved. All the others leave it out. In our tests on four compounds of Pb, formation energies lay 0.12 eV per atom below measured enthalpies on average without the coupling, and 0.03 below with it.", "The hull is built from a list of measured and predicted phases of these elements, in the same method. Most of those were relaxed by a learned potential and then loosely by DFT, which in a few left the potential's cell as it was.", "Without spin–orbit coupling, which lowers free atoms of Tl, Pb, Bi and Po, the cohesive energy is too high.", "The states at the Fermi level are averaged over about 0.1 eV.", "A label such as Te1 counts that element's sites, in the structure's order.", "The formation energy is relative to rhombohedral Bi, grey Sn and trigonal Te.", "Our list of phases has no other structure of this formula, so none was compared."], "structure": {"cell": {"a": 14.827, "b": 15.116, "c": 8.596}, "sites": [["Bi", "8a", 0, 0, 0], ["Sn", "16b", 0.012, 0.2478, 0.7816], ["Te", "16b", 0.1158, 0.3407, 0.0395], ["Te", "16b", 0.1229, 0.0854, 0.2805]], "relaxed_in": "r²SCAN+rVV10", "before_relaxation": {"source": "a calculated one from the Alexandria database", "space_group": "Fdd2", "cell": {"a": 14.944, "b": 15.332, "c": 8.763}, "sites": [["Bi", "8a", 0, 0, 0], ["Sn", "16b", 0.0128, 0.2468, 0.7788], ["Te", "16b", 0.1163, 0.3385, 0.0389], ["Te", "16b", 0.1236, 0.0858, 0.2768]]}}, "values": {"formation_energy_eV_per_atom": -0.189, "energy_above_hull_meV_per_atom": 76, "cohesive_energy_eV_per_atom": 2.97, "band_gap_eV": 0.0, "states_at_fermi_level_per_eV_per_atom": 0.32, "unenhanced_sommerfeld_coefficient_mJ_per_K2_per_mol_of_atoms": 0.75, "density_g_per_cm3": 6.6, "volume_Å3_per_atom": 34.4, "magnetic_order": "none", "formation_energy_with_spin_orbit_eV_per_atom": -0.159, "band_gap_with_spin_orbit_eV": 0.0, "states_at_fermi_level_with_spin_orbit_per_eV_per_atom": 0.32, "dimensions_of_bonding": 3, "is_polar": true, "nearest_neighbours_Å": {"Sn–Te": 2.99, "Bi–Te": 3.02}, "neighbours": {"Bi": "6 Te (2 at 3.02, 2 at 3.13 and 2 at 3.29 Å) [BiTe₆ octahedron, angles 84 to 106°]", "Sn": "6 Te at 2.99 to 3.23 Å [SnTe₆ octahedron, angles 83 to 94°]", "Te1": "3 Sn (1 at 2.99, 1 at 3.04 and 1 at 3.12 Å) and 1 Bi at 3.02 Å", "Te2": "3 Sn (1 at 3.05, 1 at 3.22 and 1 at 3.23 Å) and 2 Bi at 3.13 and 3.29 Å"}, "shortest_distances_of_other_pairs_Å": {"Bi–Sn": 3.89}, "lowest_mixture_of_other_formulas": [{"formula": "Sn3Te4", "space_group": "R-3m", "share_of_atoms": 0.5, "formation_energy_eV_per_atom": -0.252, "structure_is_from": "Alexandria"}, {"formula": "Bi2SnTe4", "space_group": "R-3m", "share_of_atoms": 0.5, "formation_energy_eV_per_atom": -0.279, "structure_is_from": "the Materials Project"}], "energy_above_that_mixture_meV_per_atom": 76}, "notes_on_the_results": {"notes": ["Through its 6 Te, Bi shares faces with 2 Sn, edges with 4 Sn, and corners with 4 Bi (Bi–Te–Bi 126°) and 4 Sn. Through its 6 Te, Sn shares a face with 1 Bi, edges with 2 Bi and 2 Sn, and corners with 2 Bi and 8 Sn (Sn–Te–Sn 131 to 136°).", "No moments survive from a start with parallel spins."], "on_the_method": {"known_error": "On compounds with a large volume per atom in our tests, it missed measured formation enthalpies by 0.06 eV per atom and volumes by 1.7% on average. Its competing phases and elements may have used any of our builds. Put on one zero, their energies agreed within 0.13 meV per atom in nine of ten, but about one magnetic run in fifty ended in another state."}}, "run_times": {"relaxation_and_ground_state": ["The learned potential PET-MAD, first guess at the structure, which DFT may not use (14 atoms): 13 s on 4 vCPUs (AMD EPYC).", "r²SCAN+rVV10 single point, 2 runs (14 atoms): 20 s (4×4×4 k-mesh, light settings) and 31 s (3×3×3 k-mesh, spin-polarised) on 4 vCPUs (AMD EPYC).", "r²SCAN+rVV10 single point, 2 runs (14 atoms): 12 s (4×4×4 k-mesh, spin-polarised, light settings) and 32 s (6×6×6 k-mesh) on 16 vCPUs.", "r²SCAN+rVV10 relaxation (14 atoms, 105 k-points, 11 steps): 53 s on 16 vCPUs (AMD EPYC).", "r²SCAN+rVV10 single point with band energies (14 atoms, 96 k-points, bands at 95 k-points): 23 s on 16 vCPUs (AMD EPYC).", "r²SCAN+rVV10 single point with density of states (14 atoms, 45 k-points, 360-point k-mesh for the density of states): 19 s on 16 vCPUs (AMD EPYC).", "r²SCAN+rVV10+SOC single point with density of states (14 atoms, 45 k-points, 360-point k-mesh for the density of states): 66 s on 16 vCPUs (AMD EPYC).", "Together these used 59 vCPU-minutes."]}}